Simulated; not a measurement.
{"formula": "CrCoAs", "space_group": "Pnma", "property": "relaxed structure and formation energy", "method": {"name": "r²SCAN", "program": "dft", "known_error": "On magnetic metals in our tests, it missed measured formation enthalpies by 0.08 eV per atom and volumes by 2% on average. Its competing phases and elements may have used any of our builds. Put on one zero, their energies agreed within 0.13 meV per atom in nine of ten, but about one magnetic run in fifty ended in another state."}, "notes": ["A learned potential took the relaxation's first steps, and DFT finished it. No distortion of lower symmetry was looked for, except any that an order of spins or orbitals brings, so the crystal may be unstable against one.", "The hull is built from a list of measured and predicted phases of these elements, in the same method. Most of those were relaxed by a learned potential and then loosely by DFT, which in a few left the potential's cell as it was.", "In our tests the cohesive energies of 22 transition metals missed by 0.4 eV per atom on average, and a compound carries its elements' errors in proportion.", "The states at the Fermi level are averaged over about 0.1 eV.", "r²SCAN puts the magnetic metals Cr, Fe and Co too low in energy beside many of their compounds, so one that has been made can seem unstable, most of all where that element is among its competing phases. In our tests, the formation energies of CoSb, Co₂P, Zr₂Co, HfCo₂, FeGe, FeSi and Cr₃Si lay about 0.1 to 0.2 eV per atom above measured ones, but those of Pt's alloys with Cr or Fe (CrPt₃, FePt, FePt₃ and Fe₃Pt) lay about as far below.", "r²SCAN can give a metal moments that are too large, or that the real one lacks, and can choose the wrong order.", "r²SCAN's large moments on Cr made several metals' volumes over 5% too large in our tests."], "caution": "Some of these results are doubtful; see the notes after them.", "values": {"formation_energy_eV_per_atom": -0.213, "energy_above_hull_meV_per_atom": 56, "cohesive_energy_eV_per_atom": 3.91, "band_gap_eV": 0.0, "states_at_fermi_level_per_eV_per_atom": 0.35, "unenhanced_sommerfeld_coefficient_mJ_per_K2_per_mol_of_atoms": 0.83, "density_g_per_cm3": 7.73, "volume_Å3_per_atom": 13.31, "magnetic_order": "ferrimagnetic", "kind_of_order_is_decided_in_this_method": true, "net_moment_μB_per_formula_unit": 1.0, "dimensions_of_bonding": 3, "is_polar": false, "nearest_neighbours_Å": {"Co–As": 2.32, "Cr–As": 2.57}, "neighbours": {"Cr": "5 As (1 at 2.57, 2 at 2.63 and 2 at 2.65 Å), 6 Co at 2.77 to 2.89 Å and 2 Cr at 3.08 Å [1 more As at 3.48 Å]", "Co": "4 As (1 at 2.32 and 3 at 2.33 Å), 2 Co at 2.70 Å and 6 Cr at 2.77 to 2.89 Å [CoAs₄ tetrahedron, angles 99 to 116°]", "As": "4 Co (1 at 2.32 and 3 at 2.33 Å) and 5 Cr (1 at 2.57, 2 at 2.63 and 2 at 2.65 Å)"}, "lowest_mixture_of_other_formulas": [{"formula": "CrAs", "space_group": "P6_3/mmc", "share_of_atoms": 0.667, "formation_energy_eV_per_atom": -0.404, "structure_is_from": "the Materials Project"}, {"formula": "Co", "share_of_atoms": 0.333}], "energy_above_that_mixture_meV_per_atom": 56}, "structure": {"cell": {"a": 6.139, "b": 3.756, "c": 6.925}, "sites": [["Cr", "4c", 0.0231, 0.25, 0.1753], ["Co", "4c", 0.1432, 0.25, 0.5604], ["As", "4c", 0.2707, 0.25, 0.8752]], "relaxed_in": "r²SCAN", "before_relaxation": {"source": "a calculated one from the Open Quantum Materials Database", "space_group": "Pnma", "cell": {"a": 5.948, "b": 3.699, "c": 6.991}, "sites": [["Cr", "4c", 0.033, 0.25, 0.1804], ["Co", "4c", 0.1443, 0.25, 0.5609], ["As", "4c", 0.2565, 0.25, 0.8769]]}}, "notes_on_the_results": {"notes": ["Through its 5 As, Cr shares edges with 6 Cr and 6 Co, and corners with 8 Cr (Cr–As–Cr 135 to 140°) and 8 Co. Through its 4 As, Co shares edges with 6 Cr and 2 Co, and corners with 8 Cr and 8 Co (Co–As–Co 107 to 126°).", "The formation energy is relative to antiferromagnetic bcc Cr, ferromagnetic fcc Co (lower in r²SCAN than its usual form) and black As (not its usual form).", "Another structure of this formula, one from the Materials Project in space group P-62m, lies 9 meV per atom below the crystal. That structure has a formation energy of −0.222 eV per atom and 13.3 Å³ per atom, and is listed with 9 atoms in its primitive cell. On its own mesh of k-points, that structure's gap is zero in r²SCAN (a full calculation may find another magnetic order, and a gap that differs by about 1 eV).", "The relaxed crystal is itself among the listed phases, one built by analogy with a form of MnCoAs.", "In its magnetic order, a distortion shifts atoms by up to 0.01 Å, which is averaged out in the structure that is given."]}, "run_times": {"relaxation_and_ground_state": ["The learned potential PET-OMat, first guess at the structure, which DFT may not use (12 atoms): 13 s on 4 vCPUs (AMD EPYC).", "r²SCAN single point (12 atoms, 60 k-points, spin-polarised): 16 s on 4 vCPUs (AMD EPYC).", "r²SCAN single point, 60 runs (spin-polarised): from 8 s to 53 s (both of those: 12 atoms, 280 k-points, light settings) on 16 vCPUs (AMD EPYC), summing to 26 min.", "r²SCAN relaxation, 6 runs (spin-polarised): from 19 s (12 atoms, 240 k-points, 5 steps) to 75 s (12 atoms, 240 k-points, 7 steps) on 16 vCPUs (AMD EPYC), summing to 4.2 min.", "r²SCAN single point with band energies, 2 runs (12 atoms, 600 k-points, spin-polarised): 31 s (bands at 18 k-points) and 62 s (bands at 244 k-points) on 16 vCPUs (AMD EPYC).", "Together these used 8.5 vCPU-hours."]}}